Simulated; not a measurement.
{"formula": "ScSb3Te6", "space_group": "R-3m", "property": "shifts of the vibrations at Γ with pressure", "method": {"name": "harmonic modes at Γ, from force constants by displacements in r²SCAN+rVV10, in cells with 2% less and more volume, with the shape and atoms relaxed", "program": "The DFT code, with our own scripts for the modes and their slopes", "known_error": "In our tests on 14 insulators without moments, half of 62 measured slopes, all under 10 cm⁻¹ per GPa, were met within 0.4, and nine in ten within 1.1."}, "notes": ["A Grüneisen parameter is −d ln ν/d ln V, and a slope is that times the frequency over the bulk modulus, both at zero pressure and 0 K.", "Under 50 cm⁻¹ neither a Grüneisen parameter nor a slope counts as a value, since a small error in the forces can change them much.", "In our tests, two codes' Grüneisen parameters differed by up to 0.15 for lines above 170 cm⁻¹, and mostly by up to 0.4 for those from 90 to 150, and none under 90 was compared. For a line near 90 cm⁻¹ that pressure softens fast, they were −5.9 and −4.4.", "Polar modes are taken at their transverse frequencies.", "The values leave out spin–orbit coupling.", "The remaining notes are on the crystal's structure and ground state.", "Without spin–orbit coupling, a narrow gap in r²SCAN+rVV10 of a compound of Sb, Te, Hg or Tl can be too wide as well as too narrow."], "structure": {"cell": {"a": 8.486, "c": 31.159}, "sites": [["Sc", "6c", 0, 0, 0.3897], ["Sb", "18h", 0.166, 0.834, 0.9348], ["Te", "3a", 0, 0, 0], ["Te", "6c", 0, 0, 0.2133], ["Te", "9e", 0.5, 0, 0], ["Te", "18h", 0.1575, 0.8425, 0.5524]], "relaxed_in": "r²SCAN+rVV10", "starting_structure": "an ordered model of a disordered alloy, made by putting other elements into a structure from the Materials Project or the Crystallography Open Database and relaxing it with the learned potential PET-OMat"}, "values": {"highest_mode_slope_cm-1_per_GPa": 4.7, "highest_mode_gruneisen_parameter": 0.6, "least_gruneisen_parameter_of_modes_from_50_cm-1": 0.1, "modes": [{"frequency_cm-1": 37, "symmetry": "Eu", "allowed_in": "infrared", "gruneisen_parameter": null, "slope_cm-1_per_GPa": null, "kinetic_energy_and_motion": "Sb 81%, Te 19%"}, {"frequency_cm-1": 43, "symmetry": "A1u", "allowed_in": "neither Raman nor infrared", "gruneisen_parameter": null, "slope_cm-1_per_GPa": null, "kinetic_energy_and_motion": "Sb 58%, Te 42%"}, {"frequency_cm-1": 48, "symmetry": "Eg", "allowed_in": "Raman", "gruneisen_parameter": null, "slope_cm-1_per_GPa": null, "kinetic_energy_and_motion": "Sb 51%, Te 47%"}, {"frequency_cm-1": 54, "symmetry": "Eu", "allowed_in": "infrared", "gruneisen_parameter": 0.5, "slope_cm-1_per_GPa": 1.1, "kinetic_energy_and_motion": "Te 56%, Sb 40%"}, {"frequency_cm-1": 59, "symmetry": "A2u", "allowed_in": "infrared", "gruneisen_parameter": 1.2, "slope_cm-1_per_GPa": 2.5, "kinetic_energy_and_motion": "Te 74%"}, {"frequency_cm-1": 59, "symmetry": "A2g", "allowed_in": "neither Raman nor infrared", "gruneisen_parameter": 0.1, "slope_cm-1_per_GPa": 0.3, "kinetic_energy_and_motion": "Sb 54%, Te 46%"}, {"frequency_cm-1": 63, "symmetry": "Eg", "allowed_in": "Raman", "gruneisen_parameter": 0.6, "slope_cm-1_per_GPa": 1.4, "kinetic_energy_and_motion": "Sb 59%, Te 40%"}, {"frequency_cm-1": 65, "symmetry": "Eg", "allowed_in": "Raman", "gruneisen_parameter": 0.4, "slope_cm-1_per_GPa": 1.0, "kinetic_energy_and_motion": "Te 67%, Sb 28%"}, {"frequency_cm-1": 67, "symmetry": "A1g", "allowed_in": "Raman", "gruneisen_parameter": 1.2, "slope_cm-1_per_GPa": 2.9, "kinetic_energy_and_motion": "Te 59%, Sb 39%"}, {"frequency_cm-1": 70, "symmetry": "Eu", "allowed_in": "infrared", "gruneisen_parameter": 0.3, "slope_cm-1_per_GPa": 0.7, "kinetic_energy_and_motion": "Te 70%, Sb 21%"}, {"frequency_cm-1": 73, "symmetry": "A2u", "allowed_in": "infrared", "gruneisen_parameter": 0.1, "slope_cm-1_per_GPa": 0.3, "kinetic_energy_and_motion": "Te 77%, Sb 19%"}, {"frequency_cm-1": 76, "symmetry": "A1g", "allowed_in": "Raman", "gruneisen_parameter": 1.0, "slope_cm-1_per_GPa": 2.8, "kinetic_energy_and_motion": "Te 83%"}, {"frequency_cm-1": 79, "symmetry": "Eu", "allowed_in": "infrared", "gruneisen_parameter": 2.7, "slope_cm-1_per_GPa": 7.7, "kinetic_energy_and_motion": "Te 74%, Sb 26%; stretches Sb–Te"}, {"frequency_cm-1": 86, "symmetry": "A1g", "allowed_in": "Raman", "gruneisen_parameter": 1.2, "slope_cm-1_per_GPa": 3.7, "kinetic_energy_and_motion": "Te 75%, Sb 16%"}, {"frequency_cm-1": 87, "symmetry": "Eg", "allowed_in": "Raman", "gruneisen_parameter": 0.7, "slope_cm-1_per_GPa": 2.1, "kinetic_energy_and_motion": "Te 79%, Sb 18%"}, {"frequency_cm-1": 88, "symmetry": "Eu", "allowed_in": "infrared", "gruneisen_parameter": 1.5, "slope_cm-1_per_GPa": 4.7, "kinetic_energy_and_motion": "Te 81%, Sb 19%; stretches Sb–Te"}, {"frequency_cm-1": 94, "symmetry": "Eu", "allowed_in": "infrared", "gruneisen_parameter": 1.1, "slope_cm-1_per_GPa": 3.8, "kinetic_energy_and_motion": "Te 96%"}, {"frequency_cm-1": 95, "symmetry": "A1u", "allowed_in": "neither Raman nor infrared", "gruneisen_parameter": 1.8, "slope_cm-1_per_GPa": 6.3, "kinetic_energy_and_motion": "Te 72%, Sb 28%; stretches Sb–Te"}, {"frequency_cm-1": 101, "symmetry": "A2u", "allowed_in": "infrared", "gruneisen_parameter": 1.0, "slope_cm-1_per_GPa": 3.6, "kinetic_energy_and_motion": "Te 81%, Sb 17%; stretches Sb–Te"}, {"frequency_cm-1": 104, "symmetry": "Eu", "allowed_in": "infrared", "gruneisen_parameter": 0.7, "slope_cm-1_per_GPa": 2.6, "kinetic_energy_and_motion": "Te 97%"}, {"frequency_cm-1": 105, "symmetry": "Eu", "allowed_in": "infrared", "gruneisen_parameter": 0.8, "slope_cm-1_per_GPa": 3.2, "kinetic_energy_and_motion": "Te 94%; stretches Sb–Te"}, {"frequency_cm-1": 105, "symmetry": "Eg", "allowed_in": "Raman", "gruneisen_parameter": 1.2, "slope_cm-1_per_GPa": 4.7, "kinetic_energy_and_motion": "Te 59%, Sb 40%; stretches Sb–Te"}, {"frequency_cm-1": 108, "symmetry": "A1u", "allowed_in": "neither Raman nor infrared", "gruneisen_parameter": 1.0, "slope_cm-1_per_GPa": 3.9, "kinetic_energy_and_motion": "Te 86%; stretches Sb–Te"}, {"frequency_cm-1": 109, "symmetry": "A2u", "allowed_in": "infrared", "gruneisen_parameter": 0.6, "slope_cm-1_per_GPa": 2.4, "kinetic_energy_and_motion": "Te 95%; stretches Sb–Te"}, {"frequency_cm-1": 111, "symmetry": "A2g", "allowed_in": "neither Raman nor infrared", "gruneisen_parameter": 0.7, "slope_cm-1_per_GPa": 2.9, "kinetic_energy_and_motion": "Te 54%, Sb 46%; stretches Sb–Te"}, {"frequency_cm-1": 112, "symmetry": "Eu", "allowed_in": "infrared", "gruneisen_parameter": 0.6, "slope_cm-1_per_GPa": 2.6, "kinetic_energy_and_motion": "Te 86%; stretches Sb–Te"}, {"frequency_cm-1": 123, "symmetry": "Eg", "allowed_in": "Raman", "gruneisen_parameter": 0.8, "slope_cm-1_per_GPa": 3.5, "kinetic_energy_and_motion": "Te 61%, Sb 39%; stretches Sb–Te"}, {"frequency_cm-1": 124, "symmetry": "A2u", "allowed_in": "infrared", "gruneisen_parameter": 0.6, "slope_cm-1_per_GPa": 2.7, "kinetic_energy_and_motion": "Te 99%"}, {"frequency_cm-1": 126, "symmetry": "A2u", "allowed_in": "infrared", "gruneisen_parameter": 0.8, "slope_cm-1_per_GPa": 3.6, "kinetic_energy_and_motion": "Sb 49%, Te 45%; stretches Sb–Te"}, {"frequency_cm-1": 136, "symmetry": "Eu", "allowed_in": "infrared", "gruneisen_parameter": 0.8, "slope_cm-1_per_GPa": 4.0, "kinetic_energy_and_motion": "Sb 48%, Te 45%; stretches Sb–Te"}, {"frequency_cm-1": 138, "symmetry": "A1g", "allowed_in": "Raman", "gruneisen_parameter": 0.8, "slope_cm-1_per_GPa": 4.0, "kinetic_energy_and_motion": "Sb 52%, Te 35%; stretches Sb–Te"}, {"frequency_cm-1": 142, "symmetry": "Eg", "allowed_in": "Raman", "gruneisen_parameter": 0.7, "slope_cm-1_per_GPa": 3.6, "kinetic_energy_and_motion": "Sb 46%, Te 38%, Sc 17%; stretches Sb–Te"}, {"frequency_cm-1": 151, "symmetry": "A2u", "allowed_in": "infrared", "gruneisen_parameter": 0.7, "slope_cm-1_per_GPa": 3.5, "kinetic_energy_and_motion": "Sb 54%, Te 42%; stretches Sb–Te"}, {"frequency_cm-1": 167, "symmetry": "A1g", "allowed_in": "Raman", "gruneisen_parameter": 0.5, "slope_cm-1_per_GPa": 3.2, "kinetic_energy_and_motion": "Sb 64%, Te 33%; stretches Sb–Te"}, {"frequency_cm-1": 183, "symmetry": "Eu", "allowed_in": "infrared", "gruneisen_parameter": 0.85, "slope_cm-1_per_GPa": 5.7, "kinetic_energy_and_motion": "Sc 76%, Te 17%; stretches Sc–Te"}, {"frequency_cm-1": 202, "symmetry": "A2u", "allowed_in": "infrared", "gruneisen_parameter": 0.74, "slope_cm-1_per_GPa": 5.4, "kinetic_energy_and_motion": "Sc 66%, Te 22%; stretches Sc–Te"}, {"frequency_cm-1": 203, "symmetry": "Eg", "allowed_in": "Raman", "gruneisen_parameter": 0.55, "slope_cm-1_per_GPa": 4.0, "kinetic_energy_and_motion": "Sc 72%, Sb 19%; stretches Sc–Te"}, {"frequency_cm-1": 215, "symmetry": "A1g", "allowed_in": "Raman", "gruneisen_parameter": 0.6, "slope_cm-1_per_GPa": 4.7, "kinetic_energy_and_motion": "Sc 68%, Sb 17%, Te 15%; stretches Sc–Te"}], "bulk_modulus_GPa": 28, "percent_change_of_axes_for_1_percent_of_volume": {"a": 0.17, "c": 0.66}}, "ground_state": {"method": "r²SCAN+rVV10", "program": "dft", "energy_above_hull_meV_per_atom": 8, "magnetic_order": "none"}, "notes_on_the_results": {"notes": ["A separate calculation of its harmonic spectrum, by frozen waves, found no imaginary mode at its own wavevectors."]}, "run_times": {"this_property": ["r²SCAN+rVV10 relaxation in a fixed cell, 5 runs (20 atoms, 108 k-points): from 18 s (2 steps) to 38 s (5 steps) on 16 vCPUs (AMD EPYC), summing to 2.4 min.", "r²SCAN+rVV10 finite-difference Γ-point phonons with their ground state, 4 runs (20 atoms): from 8.5 min (108 k-points) to 20 min (245 k-points) on 16 vCPUs (AMD EPYC), summing to 69 min.", "Together these used 19 vCPU-hours."]}}